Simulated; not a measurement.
{"formula": "CsSn2Cl5", "space_group": "I4/mcm", "property": "Seebeck coefficient against doping and temperature", "of": {"carriers": "electrons"}, "method": {"name": "Boltzmann equation at a constant relaxation time, on r²SCAN's bands with spin–orbit coupling and without rVV10", "program": "The DFT code and BoltzTraP2 26.3.1", "known_error": "In our only tests with gaps over 1 eV in r²SCAN, on three oxides and TiCoSb, whose gaps reach 2.2 eV, it fell short of all 14 measured coefficients, typically by a third."}, "notes": ["BoltzTraP2 interpolated the bands from 143 k-points that symmetry leaves distinct, and misses further points near the edges by about 3 meV.", "Each mass is that of one parabolic band with as many electrons and the same conductivity or Seebeck coefficient.", "While one sign of carrier conducts, the coefficient depends on how the relaxation time changes with energy, and not on its length. The second set of values has scattering in proportion to the density of states, which in doped crystals missed measurements by more, nearly always falling short, and sometimes had the wrong sign.", "Doping only moves the Fermi level in the static crystal's bands, which is crude at 10²¹ per cm³. Phonon drag and polarons are left out, and whether the crystal can be so doped or so heated isn't calculated.", "The remaining notes are on the crystal's structure and ground state.", "The gap of a halide in r²SCAN+rVV10 is typically 25 to 35% too narrow, by our tests."], "caution": "Some of these results are doubtful; see the notes after them.", "structure": {"cell": {"a": 8.067, "c": 14.77}, "sites": [["Cs", "4a", 0, 0, 0.25], ["Sn", "8h", 0.1788, 0.6788, 0], ["Cl", "4c", 0, 0, 0], ["Cl", "16l", 0.1643, 0.6643, 0.3738]], "relaxed_in": "r²SCAN+rVV10", "starting_structure": "a measured one from the Crystallography Open Database"}, "values": {"net_doping_per_cm3": [1e+18, 1e+19, 1e+20, 1e+21], "seebeck_coefficient_microvolt_per_K": {"300 K": [-510, -312, -123, -81], "600 K": [-610, -412, -227, -114], "900 K": [-687, -489, -298, -140]}, "seebeck_coefficient_with_scattering_by_density_of_states_microvolt_per_K": {"300 K": [-485, -288, -96, -9], "600 K": [-551, -352, -158, -49], "900 K": [-610, -412, -218, -87]}, "seebeck_coefficient_by_axis_microvolt_per_K": {"a": {"300 K": [-510, -312, -123, -81], "600 K": [-610, -412, -226, -114], "900 K": [-686, -489, -298, -140]}, "c": {"300 K": [-448, -253, -130, -89], "600 K": [-700, -506, -337, -116], "900 K": [-758, -560, -363, -151]}}, "conductivity_over_relaxation_time_1e18_per_ohm_m_s": {"300 K": [0.048, 0.48, 4.4, 28], "600 K": [0.039, 0.39, 3.7, 28], "900 K": [0.033, 0.33, 3.2, 26]}, "conductivity_over_relaxation_time_by_axis_1e18_per_ohm_m_s": {"a": {"300 K": [0.072, 0.72, 6.6, 42], "600 K": [0.059, 0.59, 5.5, 41], "900 K": [0.049, 0.49, 4.7, 40]}, "c": {"300 K": [0.00014, 0.0013, 0.0071, 0.34], "600 K": [0.00013, 0.0013, 0.013, 0.23], "900 K": [0.00016, 0.0016, 0.017, 0.2]}}, "fermi_level_above_the_conduction_band_bottom_eV": {"300 K": [-0.1, -0.04, 0.05, 0.22], "600 K": [-0.25, -0.13, 0.01, 0.2], "900 K": [-0.43, -0.25, -0.06, 0.17]}, "conductivity_mass_in_electron_masses": {"300 K": [0.59, 0.59, 0.64, 1.0], "600 K": [0.72, 0.72, 0.77, 1.0], "900 K": [0.86, 0.86, 0.89, 1.1]}, "seebeck_mass_in_electron_masses": {"300 K": [1.1, 1.1, 1.0, 2.8], "600 K": [1.2, 1.2, 1.3, 2.1], "900 K": [1.5, 1.5, 1.5, 1.8]}, "highest_power_factor_over_relaxation_time_1e10_W_per_m_K2_s": {"300 K": 19, "600 K": 36, "900 K": 52}, "doping_at_that_power_factor_per_cm3": {"300 K": 1e+21, "600 K": 1e+21, "900 K": 9e+20}, "seebeck_coefficient_at_that_power_factor_microvolt_per_K": {"300 K": -81, "600 K": -114, "900 K": -145}, "with_a_coefficient_of_at_least_100_microvolt_per_K": {"highest_power_factor_over_relaxation_time_1e10_W_per_m_K2_s": {"300 K": 7.2}, "doping_at_that_power_factor_per_cm3": {"300 K": 5e+19}, "seebeck_coefficient_at_that_power_factor_microvolt_per_K": {"300 K": -170}}, "gap_of_these_bands_eV": 3.23}, "ground_state": {"method": "r²SCAN+rVV10", "program": "dft", "energy_above_hull_meV_per_atom": 0, "magnetic_order": "none"}, "notes_on_the_results": {"notes": ["The bands have a gap of 3.23 eV, against a gap of 3.28 eV without spin–orbit coupling.", "Within 0.3 eV of their bottom, the conduction bands have minima at the zone-boundary point k = (0, 0, 1) (one valley) and at the zone-boundary point k = (0.5, 0.5, 0.5) (one valley, 0.21 eV higher). Here k is in the reciprocal axes of the conventional cell. Valleys with a barrier of under 15 meV between them count as one.", "The values without an axis are for grains of all orientations side by side. It can conduct under 5% as well along c as it does at best, so the coefficient there is of little use.", "The highest power factor is sought among the dopings of 10¹⁷ to 10²¹ per cm³ that give the coefficient the carriers' own sign, and leave the Fermi level within 0.5 eV of the gap. At 300 and 600 K it is still rising at one of those limits. At 300 K its coefficient is under 100 μV/K in size, so the carriers' own conduction of heat would leave a poor thermoelectric."]}, "run_times": {"this_property": ["r²SCAN single point, 2 runs (16 atoms): 7 s (3×3×3 k-mesh) and 10 s (75 k-points) on 4 vCPUs (AMD EPYC).", "r²SCAN single point with band energies (16 atoms, 3×3×3 k-mesh, bands at 39 k-points): 9 s on 16 vCPUs (AMD EPYC).", "r²SCAN single point with band energies, 2 runs (16 atoms, 3×3×3 k-mesh): 9 s (bands at 6 k-points) and 17 s (bands at 26 k-points) on 4 vCPUs (AMD EPYC).", "r²SCAN+SOC single point with band energies, 3 runs (16 atoms, 3×3×3 k-mesh): from 15 s (bands at 12 k-points) to 58 s (bands at 92 k-points) on 16 vCPUs (AMD EPYC), summing to 2.0 min.", "BoltzTraP2, band interpolation and Boltzmann transport (16 atoms, 9 bands, 143 irreducible k-points): 3 s on 4 vCPUs (Intel Xeon).", "BoltzTraP2, band interpolation and search for valleys (16 atoms, 9 bands, 143 irreducible k-points): 2 s on 4 vCPUs (Intel Xeon).", "Together these used 37 vCPU-minutes."]}}